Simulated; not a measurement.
{"formula": "KTlBeF6", "space_group": "P2_1/m", "property": "band gap", "method": {"name": "HSE06, without phonons or spin–orbit coupling, but for the values that name the coupling", "program": "dft"}, "notes": ["The change that spin–orbit coupling makes to the gap is from HSE06 made self-consistent with it.", "Coordinates of k are in the reciprocal axes of the conventional cell."], "structure": {"cell": {"a": 6.363, "b": 5.773, "c": 6.782, "beta": 112.68}, "sites": [["K", "2e", 0.064, 0.25, 0.2096], ["Tl", "2e", 0.3883, 0.25, 0.8231], ["Be", "2e", 0.7612, 0.25, 0.5352], ["F", "2e", 0.5353, 0.25, 0.5657], ["F", "2e", 0.9712, 0.25, 0.7485], ["F", "4f", 0.222, 0.5345, 0.5978], ["F", "4f", 0.3192, 0.0008, 0.0431]], "relaxed_in": "r²SCAN", "starting_structure": "a guess, made by putting other elements into another crystal's structure, and relaxing or resizing it with learned potentials"}, "values": {"band_gap_eV": 5.36, "gap_type": "indirect", "valence_top_at": "zone-boundary point k = (0.5, 0, 0)", "conduction_bottom_at": "Γ", "least_direct_gap_eV": 5.44, "least_direct_gap_at": "Γ", "band_gap_with_spin_orbit_eV": 5.35, "least_direct_gap_with_spin_orbit_eV": 5.44}, "ground_state": {"method": "r²SCAN", "program": "dft", "energy_above_hull_meV_per_atom": 0, "band_gap_eV": 3.94, "band_gap_with_spin_orbit_eV": 3.95, "magnetic_order": "none"}, "notes_on_the_results": {"on_the_method": {"known_error": "In our tests on ten ionic halides to which it gave 4 to 6 eV, HSE06 was 1.1 to 2.6 eV narrower than the measured band gap."}}, "run_times": {"this_property": ["HSE06 single point with band energies, 2 runs (18 atoms): 11 s (3×3×3 k-mesh, bands at 1 k-point) and 21 s (24 k-points, bands at 4 k-points) on 16 vCPUs (Intel Xeon).", "HSE06+SOC single point with band energies (18 atoms, 3×3×3 k-mesh, bands at 1 k-point): 52 s on 16 vCPUs (AMD EPYC).", "Together these used 22 vCPU-minutes."]}}